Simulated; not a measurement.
{"formula": "ErCuS2", "space_group": "Pnma", "property": "orbital make-up of the electronic states", "method": {"name": "r²SCAN, with Löwdin's projections of the states", "program": "our DFT code", "known_error": "In our tests on 61 crystals, our DFT code and VASP agreed within 0.05 eV on a centre and 1 point on a share nine times in ten, but another choice of orbitals often changes a share by 10 to 60% of itself, and typically moves a centre by 0.1 eV, or by 0.3 for an early metal's d and 0.7 for a metal's p."}, "notes": ["Our DFT code projects the states on free atoms' orbitals, made orthogonal by Löwdin's method, and our own script averages over energy, so counts and shares are approximate.", "A shell's centre is the mean energy of the middle 80% of its filled states, over all its element's atoms, and its marks are the means around their 10% and 90% points. Its count includes its share of the bonds, so a formally empty shell has one too.", "Energies are from the valence-band top, and states are counted down to −12 eV, or −17 for Er 5d and S 3p. A shell may have gaps between its marks, so its centre is a mean and needn't be a level. Weight in a distant band can pull a mark far out, and the centre too.", "The shares of the highest filled and the lowest empty state are means over any states that are degenerate with them. Those within 0.3 eV can differ, since a flatter band nearby can outweigh that state.", "The rest of the states lies in shells that aren't named, such as most elements' outer s, or in no orbital, as between the atoms. Most metals' empty p shells aren't projected on, so their neighbours' counts and shares take in part of that weight.", "The d shell of Er is wide enough to take in part of the neighbours' states, so its weight in the filled states can be too high.", "The remaining notes are on the crystal's structure and ground state.", "Er is calculated as trivalent, with its 4f electrons held in the core, so their moment and levels are left out. Its PAW file is pslibrary's, regenerated with an added f projector that was set by agreement with VASP.", "r²SCAN puts Cu's and Ag's filled d levels too high, so such a compound's gap is typically 0.6 to 1.1 eV too narrow, and can close."], "values": {"filled_shells": {"Er 5d": {"electrons_per_atom": 1.9, "centre_eV": null, "lower_mark_eV": null, "upper_mark_eV": -1.0}, "Cu 3d": {"electrons_per_atom": 9.7, "centre_eV": -1.86, "lower_mark_eV": -3.7, "upper_mark_eV": -0.7}, "S 3p": {"electrons_per_atom": 4.8, "centre_eV": -3.31, "lower_mark_eV": -5.2, "upper_mark_eV": -0.8}}, "shares_within_0.3_eV_of_the_valence_band_top_percent": {"S 3p": 50, "Cu 3d": 44, "Er 5d": 3, "the rest": 2}, "shares_within_0.3_eV_of_the_conduction_band_bottom_percent": {"Er 5d": 66, "S 3p": 9, "Cu 3d": 7, "the rest": 18}, "shares_of_the_highest_filled_state_percent": {"S 3p": 55, "Cu 3d": 43, "Er 5d": 1, "the rest": 1}, "shares_of_the_lowest_empty_state_percent": {"Er 5d": 66, "S 3p": 8, "Cu 3d": 6, "the rest": 20}}, "structure": {"cell": {"a": 13.279, "b": 3.911, "c": 6.214}, "sites": [["Er", "4c", 0.1341, 0.25, 0.0003], ["Cu", "4c", 0.4556, 0.25, 0.1216], ["S", "4c", 0.2956, 0.25, 0.2594], ["S", "4c", 0.4604, 0.25, 0.744]], "relaxed_in": "r²SCAN", "starting_structure": "a calculated one from the Materials Project"}, "ground_state": {"method": "r²SCAN", "program": "our DFT code", "energy_above_hull_meV_per_atom": 0, "magnetic_order_without_4f_moments": "none"}, "notes_on_the_results": {"notes": ["Part of Er 5d lies far down, among the s bands, which pull its lower mark down to −12.8 eV, and can pull its centre too, which comes out at −4.28 eV, so neither is given as a value.", "The remaining notes are on the crystal's structure and ground state.", "The crystal's relaxation began in space group P2_12_12_1 with 16 atoms in the primitive cell, and ended within 0.03 Å of the higher symmetry of space group Pnma."]}, "run_times": {"this_property": ["Our DFT code, r²SCAN single point with density of states (16 atoms, 84 k-points, 630-point k-mesh for the density of states): 40 s on 16 vCPUs (AMD EPYC)."]}}